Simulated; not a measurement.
{"guest": "Cl", "face": "CoSi₂(110)", "about": "Cl in place of Si, from the face inwards. That bears on whether it gathers at the face of a growing film of CoSi2, or is buried in it. The face was cut from the crystal with a = 5.35 Å, with Co and Si outermost.", "method": "Plane-wave PAW DFT in VASP 6.6.1, with its usual datasets at 450 eV. rev-vdW-DF2 made the structures, from the proposals of the learned potential PET-MAD. RPBE, BEEF-vdW and r²SCAN+rVV10 are single points on those, with all lengths scaled to each one's own lattice. The face is an ideal one, in a small cell with no other defect, and energies are electronic unless they say otherwise. The slab is Co24Si48, 9.5 Å thick with its lowest 24 atoms held, in a cell of 0.81 nm² by 23 Å. Its k-mesh is 2×2 shifted for structures and 4×4 shifted for energies, which are extrapolated from a Gaussian smearing of 0.2 eV, and have a dipole correction. The slab's runs have no spin, and each state was tested for a magnet from one start in rev-vdW-DF2. Against rev-vdW-DF2's, lengths are +0.7% in RPBE, +0.2% in BEEF-vdW, -0.7% in r²SCAN+rVV10. The guest is counted from HCl less ½ H2, in the gas, and the atom that it replaces from solid Si, which needn't be in equilibrium with this compound.", "search": "One Si atom was replaced in each of 3 of its planes. At each site, PET-MAD relaxed 32 starts up to 1.5 Å off the site, and DFT the lowest one or two that stayed within 2.4 Å of it and left the other atoms on theirs. Any structure in which whole planes of the film had slid was set aside, even if lower, since these values are for the unfaulted film. The guest may be lower between the atoms, on top of the face, or where a neighbour has filled the site, none of which is sought here, and nor is any barrier.", "known_errors": ["Our check against measurements, mostly quoted ones, had only lone atoms in pure metals, with no halogen and only two on a lattice site. It added the interstitials' zero-point energies. For the deepest H's energy against the enthalpy of solution in the bulk, in 14 cases (H), rev-vdW-DF2 was off by a mean 0.11 eV (24% of their mean size), and by 21% in the changes between them, which met our mark. The first figure is 42% in RPBE, 52% in BEEF-vdW and 23% in r²SCAN+rVV10. For the face's state against the deepest, beside the enthalpy of segregation, in 15 cases (C, S, Si and H), rev-vdW-DF2 was off by a mean 0.29 eV (23% of their mean size), and by 56% in the changes between them, which missed our mark. The first figure is 25% in RPBE, 25% in BEEF-vdW and 30% in r²SCAN+rVV10. Those on a lattice site were off by 0.70 eV (50%) and 0.75 eV (79%), against measurements that we had marked beforehand as weak.", "In random samples, the differences between a case's states and tops moved by a mean 0.01 eV (1% of their mean size) and at most 0.10 eV, in 174 cases, with two more k-points each way in rev-vdW-DF2. Lone atoms' formation energies then moved by a mean 0.01 eV (1% of their mean size) and at most 0.14 eV, in 171 cases. The Bader charges' grid wasn't tested.", "Our DFT code, a second code with its own datasets, differed on the energies between states and tops by a mean 0.02 eV (1% of their mean size) and at most 0.14 eV, in 122 cases, and in r²SCAN+rVV10 by a mean 0.02 eV (1% of their mean size) and at most 0.15 eV, in 122 cases. It didn't repeat the formation energies.", "On lattice sites, a larger slab moved those differences in rev-vdW-DF2 by a mean 0.11 eV (13% of their mean size) and at most 0.53 eV, in 18 cases, and the formation energies by a mean 0.09 eV (5% of their mean size) and at most 0.59 eV, in 20 cases.", "Between the atoms, a larger slab moved those differences in rev-vdW-DF2 by a mean 0.08 eV (4% of their mean size) and at most 0.37 eV, in 9 cases, and the formation energies by a mean 0.05 eV (4% of their mean size) and at most 0.20 eV, in 9 cases.", "With three times the starts, on the same potential, 1 of 119 states and 1 of 15 tops were new or over 0.05 eV lower."], "sites": [{"site_under_the_outermost_atoms_Å": 0.0, "the_guest_lies": "beside or over the vacancy, rather than in it", "formation_energy_eV": {"rev-vdW-DF2": 0.26, "RPBE": 0.63, "BEEF-vdW": 0.28, "r²SCAN+rVV10": 0.36, "range": "0.37 eV, 97% of their mean size", "signs": "agree"}, "energy_over_that_at_3.8_Å_eV": {"rev-vdW-DF2": -2.76, "RPBE": -3.01, "BEEF-vdW": -3.05, "r²SCAN+rVV10": -3.17, "range": "0.41 eV, 14% of their mean size", "signs": "agree"}, "in_rev-vdW-DF2": {"move_off_the_site_Å": 1.27, "height_over_the_clean_face's_outermost_atoms_Å": 1.2, "nearest_neighbours_Å": {"Co": [2.36, 2.36], "Si": [2.87]}, "bader_charge_e": -0.52, "largest_move_of_a_film_atom_Å": 0.17, "it_and_its_neighbours_Å": "Cl 0.00 0.00 1.20; Co 2.04 -0.17 0.02; Co -0.84 1.87 0.02; Si 1.50 2.12 -0.03"}}, {"site_under_the_outermost_atoms_Å": 1.9, "the_guest_lies": "in the site", "formation_energy_eV": {"rev-vdW-DF2": 3.28, "RPBE": 4.0, "BEEF-vdW": 3.63, "r²SCAN+rVV10": 3.74, "range": "0.72 eV, 20% of their mean size", "signs": "agree"}, "energy_over_that_at_3.8_Å_eV": {"rev-vdW-DF2": 0.26, "RPBE": 0.35, "BEEF-vdW": 0.3, "r²SCAN+rVV10": 0.21, "range": "0.14 eV, 50% of their mean size", "signs": "agree"}, "in_rev-vdW-DF2": {"move_off_the_site_Å": 0.11, "height_over_the_clean_face's_outermost_atoms_Å": -1.78, "nearest_neighbours_Å": {"Co": [2.19, 2.27, 2.27, 2.36]}, "bader_charge_e": -0.48, "largest_move_of_a_film_atom_Å": 0.32, "it_and_its_neighbours_Å": "Cl 0.00 0.00 -1.78; Co -0.77 -1.09 -0.03; Co 2.27 0.01 -1.93; Co -0.75 2.14 -1.93; Co -0.73 -1.04 -3.76"}}, {"site_under_the_outermost_atoms_Å": 3.8, "the_guest_lies": "in the site", "formation_energy_eV": {"rev-vdW-DF2": 3.02, "RPBE": 3.65, "BEEF-vdW": 3.33, "r²SCAN+rVV10": 3.53, "range": "0.63 eV, 19% of their mean size", "signs": "agree"}, "in_rev-vdW-DF2": {"move_off_the_site_Å": 0.11, "height_over_the_clean_face's_outermost_atoms_Å": -3.77, "nearest_neighbours_Å": {"Co": [2.28, 2.31, 2.34, 2.35], "Si": [2.73]}, "bader_charge_e": -0.49, "largest_move_of_a_film_atom_Å": 0.18, "it_and_its_neighbours_Å": "Cl 0.00 0.00 -3.77; Co -0.75 -1.06 -1.90; Co -0.73 -1.03 -5.70; Co 2.34 0.06 -3.75; Co -0.72 2.23 -3.75; Si -1.58 -2.23 -3.77"}}], "doubts": ["Some of these results are doubtful; see the notes after them."], "notes_on_the_results": {"doubts": ["The state at 0.0 Å isn't the lowest that was found. A structure with the guest over 2.4 Å from the site lies 0.16 eV lower, in rev-vdW-DF2 on the structures' mesh, and such structures weren't sought for themselves."]}, "run_times": ["rev-vdW-DF2 single points on a crystal at several volumes in VASP, 2 runs (2 to 3 atoms): 390 to 395 s each on 16 vCPUs (AMD EPYC).", "RPBE single points on a crystal at several volumes in VASP, 2 runs (2 to 3 atoms): 23 to 37 s each on 16 vCPUs (AMD EPYC).", "BEEF-vdW single points on a crystal at several volumes in VASP, 2 runs (2 to 3 atoms): 395 to 445 s each on 16 vCPUs (AMD EPYC).", "r²SCAN+rVV10 single points on a crystal at several volumes in VASP, 2 runs (2 to 3 atoms): 148 to 367 s each on 16 vCPUs (AMD EPYC).", "a search with the learned potential PET-MAD, 4 runs (72 atoms): 59 to 73 s each on 16 vCPUs (AMD EPYC, Intel Xeon).", "rev-vdW-DF2 relaxation of a slab in VASP, with the learned potential PET-MAD choosing the steps, 6 runs (72 atoms): 403 to 613 s each on 16 vCPUs (AMD EPYC).", "rev-vdW-DF2 single point on a slab in VASP, with Bader's charges by critic2, 4 runs (72 atoms): 549 to 645 s each on 16 vCPUs (AMD EPYC, Intel Xeon).", "RPBE, BEEF-vdW and r²SCAN+rVV10 single points on a slab in VASP, 4 runs (72 atoms): 1,892 to 4,196 s each on 16 vCPUs (AMD EPYC, Intel Xeon).", "rev-vdW-DF2 test for spin in VASP, 4 runs (72 atoms): 816 to 3,291 s each on 16 vCPUs (AMD EPYC).", "rev-vdW-DF2 relaxation of a molecule, and its single points in four functionals, in VASP, 2 runs (2 atoms): 132 to 182 s each on 16 vCPUs (AMD EPYC)."]}